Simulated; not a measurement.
{"fragment": "Co(CO)", "formula": "CoCO", "face": "CoAl(110)", "about": "Part of a network of reactions for the thermal atomic layer deposition of CoAl on itself. The slab was cut from the crystal at rev-vdW-DF2's lattice (a = 2.839 Å), and is 6.2 Å thick, with its lowest 50% of atoms held and Al and Co outermost. It's the face that NiAl and RhAl have lowest in rev-vdW-DF2, and its surface energy is 5% above that of CoAl's own lowest, (210), at the middle of the film's range of chemical potentials. In rev-vdW-DF2's tests of this slab with Cl, CO and an adatom, a finer k-mesh than the energies' moved an energy of adsorption by up to 0.02 eV (0.8%), a wider cell (where the site was the same) by 0.006 eV (0.3%), and more held layers by 0.04 eV (1.9%), where the percentages are of those energies' mean size. The clean slab has no moment in rev-vdW-DF2, but r²SCAN+rVV10 has a magnetic state that is 41 meV an atom lower, which isn't used.", "method": "Plane-wave PAW DFT. rev-vdW-DF2 made the structures and vibrations, from starts that learned potentials proposed, and r²SCAN+rVV10, optB88-vdW and RPBE are single points on those structures. optB88-vdW is close kin to rev-vdW-DF2, so their agreement shows little, and RPBE has no dispersion, so it binds large fragments too weakly. A star marks what is adsorbed. Each fragment is alone in its cell on a clean face, where a film that grows is crowded and rough. Energies are electronic, with no zero-point energy unless they say so. The slab is Al32Co32, with its lowest 32 atoms held, in a cell of 0.91 nm² by 22.5 Å, with a dipole correction. Its k-mesh is 2×2 shifted for structures and 3×3 shifted for energies, which are extrapolated from a Gaussian smearing of 0.2 eV. Each energy had a search for lower electronic states. rev-vdW-DF2's also tested for a magnet, and the other methods have spin only where it found one. Free molecules and solids were relaxed in rev-vdW-DF2 too, in cells and meshes of their own, and each method has one cutoff for them and the slab. Atoms count as bonded within 1.22 times the sum of their covalent radii plus 0.1 Å, and hollows of different stacking aren't told apart. Wavenumbers are with the slab held still, so by the reduced mass the stretch of a bond to one of its atoms is too low, by up to about half where that atom is much the lighter.", "search": "The learned potential PET-MAD relaxed 112 starts, which were made by docking it at random sites. It then tried 64 changes to the lowest. Another learned potential relaxed 144 more starts. DFT relaxed 5 of the proposed structures.", "known_errors": ["Against 9 binding energies of H, O and small molecules on Ru, Rh and Ir, derived from measurements, the mean absolute error was 0.33 eV (29% of the mean size) in rev-vdW-DF2, 0.49 (43%) in r²SCAN+rVV10, 0.33 (29%) in optB88-vdW and 0.29 (25%) in RPBE. In rev-vdW-DF2, all of them were too strong. RPBE's error is mostly that of NH₃ and two alkanes, which it binds too weakly or not at all. In rev-vdW-DF2, 7 differences between them of over 0.2 eV (0.61 on average) were 25% off, and 100% had the right sign. So rev-vdW-DF2 missed our pass mark (0.2 eV and 25%, with differences under 50% off and 85% right in sign). Trends between faces are barely tested. No measured case had a halogen, a precursor or a large ligand, or was on Mo or a compound.", "In all 26 whole reactions that were checked against tabulated enthalpies (of metal halides, carbonyls and RuO₄), all four methods put the way from the gaseous precursor to the film too far uphill, by a mean 1.6 to 1.9 eV a molecule (47% to 57% of the mean size). Their spread doesn't show this error, and how it's shared among the steps is unknown.", "A random 75 early fragments were searched again, about three times as hard and from another seed. In rev-vdW-DF2 that found a state over 0.1 eV lower (3% of a mean formation energy) in 6 of them, by at most 0.8 eV. The larger ones among them had had about 50 to 65 starts on PET-MAD, where later ones have 112."], "formation_energy_eV": {"reaction": "Co(solid) + CH4(g) + H2O(g) → Co(CO)* + 3 H2(g)", "rev-vdW-DF2": 1.94, "optB88-vdW": 1.85, "RPBE": 2.11, "range": "0.26 eV, 13% of their mean size (0.09 eV without RPBE)", "signs": "agree"}, "in_rev-vdW-DF2": {"bonded": "Co to 2 Al and 2 Co; C to 1 Co", "bonds_to_the_slab_Å": {"Co1–Co(s)": [2.18, 2.52], "Co1–Al(s)": [2.6, 2.6], "C2–Co(s)": [1.76]}, "own_bonds_Å": {"Co1–C2": 1.96, "C2–O3": 1.19}, "bader_charge_e": -0.62, "bader_charges_e": {"Co1": -0.11, "C2": 0.59, "O3": -1.1}, "work_function_eV": {"clean": 5.0, "with_it": 4.99}, "d_band_centre_of_the_bonded_atoms_when_clean_eV": -0.72, "moment_of_the_cell_μB": 2.13, "largest_move_of_a_slab_atom_Å": 0.22, "wavenumbers_cm-1": "56 68 81 178 212 368 402 453 1767", "poses_and_their_eV_above_it_on_the_structures_mesh": [["Co to 2 Al and 2 Co; C to 1 Co", 0.0], ["Co to 2 Al and 2 Co", 0.18], ["Co to 2 Al and 2 Co; C to 1 Al and 2 Co", 0.19], ["Co to 2 Al and 2 Co; C to 1 Co", 0.24]], "structure_Å": "Co1 0.00 0.00 1.61; C2 -1.13 -1.60 1.71; O3 -1.22 -1.73 2.89; Al(s) -1.84 0.90 0.01; Al(s) 1.47 -1.43 0.01; Co(s) 0.69 0.98 -0.21; Co(s) -1.10 -1.56 -0.04"}, "notes_on_the_results": {"doubts": ["It has a moment, but r²SCAN+rVV10 would make the whole slab a magnet. So that method ran without spin, and its energy includes rev-vdW-DF2's change with spin, of -0.35 eV.", "The solid metal has r²SCAN+rVV10's own change with spin, which is larger than rev-vdW-DF2's. So no energy against it is given in that method where the surface takes rev-vdW-DF2's."]}, "run_times": ["a search for a fragment's poses with the learned potential PET-MAD (67 atoms): 413 s on 16 vCPUs (AMD EPYC).", "relaxations with a learned potential, and not DFT (67 atoms): 25 s on one shared H100.", "rev-vdW-DF2 relaxation of a slab, 6 runs (64 to 67 atoms): 17 to 337 s each on 16 vCPUs (AMD EPYC).", "rev-vdW-DF2 single point on a slab, with a search for lower electronic states, 4 runs (64 to 67 atoms): 11 to 556 s each on 16 vCPUs (AMD EPYC).", "r²SCAN+rVV10 single point on a slab, with a search for lower electronic states, 2 runs (64 to 67 atoms): 62 to 129 s each on 16 vCPUs (AMD EPYC).", "optB88-vdW single point on a slab, with a search for lower electronic states, 2 runs (64 to 67 atoms): 23 to 398 s each on 16 vCPUs (AMD EPYC).", "RPBE single point on a slab, with a search for lower electronic states, 2 runs (64 to 67 atoms): 15 to 513 s each on 16 vCPUs (AMD EPYC).", "rev-vdW-DF2 force constants of an adsorbate by finite differences in the DFT code (67 atoms): 470 s on 16 vCPUs (AMD EPYC)."]}